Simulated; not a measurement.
{"material": "amorphous Ge₁₇S₈₃", "nominal_atomic_percent": {"Ge": 17.0, "S": 83.0}, "how_its_cells_were_made": "A learned potential (a NEP) cooled 6 melts of about 100 atoms (starting temperature 1200 K) at 0.7 K/ps, under 0.3 GPa, and another, PET-MAD, annealed them. VASP, in r²SCAN+rVV10 without spin, then relaxed each glass's atoms and volume at 0 K. The melts were cooled under a load, which was chosen to bring six trial glasses near their measured densities. So fast a quench leaves more disorder than a real glass has, and the composition may really crystallise or unmix.", "cell": "Number 3 of 6. One cell's values scatter about the glass's.", "atoms_in_the_cell": {"Ge": 17, "S": 83}, "structure": {"method": "A learned potential's quench, last relaxed in r²SCAN+rVV10 by our DFT code.", "cubic_cell_side_angstrom": 13.974, "positions_angstrom": {"Ge": [[13.91, 3.11, 3.24], [13.61, 9.01, 12.58], [0.56, 13.92, 4.34], [0.05, 3.41, 13.91], [3.7, 0.47, 8.0], [5.44, 11.91, 9.09], [8.05, 0.67, 1.11], [7.09, 11.55, 1.64], [8.44, 4.61, 11.69], [11.72, 8.7, 3.22], [2.56, 4.5, 12.9], [2.31, 12.33, 10.25], [10.89, 9.1, 13.67], [0.55, 3.89, 8.89], [13.51, 1.8, 6.31], [9.96, 1.61, 12.36], [0.44, 10.41, 4.36]], "S": [[6.8, 9.42, 0.98], [12.84, 4.2, 1.65], [5.63, 10.09, 3.88], [11.75, 2.75, 11.66], [11.15, 9.51, 7.3], [2.46, 5.74, 2.84], [1.9, 12.54, 13.62], [4.86, 0.72, 1.24], [0.14, 9.57, 10.46], [9.78, 13.13, 8.64], [12.23, 10.71, 4.05], [10.54, 7.51, 4.71], [10.07, 8.72, 1.72], [0.35, 7.1, 8.22], [8.4, 5.24, 2.8], [4.38, 7.34, 7.75], [3.09, 11.01, 0.37], [1.05, 9.94, 6.48], [4.18, 5.16, 1.79], [1.48, 8.16, 13.55], [6.19, 6.53, 7.26], [1.92, 4.09, 3.89], [11.72, 7.76, 6.38], [8.12, 13.4, 9.64], [1.09, 9.03, 2.74], [3.0, 13.42, 12.13], [13.07, 2.2, 8.43], [7.33, 7.95, 6.29], [8.69, 3.81, 7.29], [5.37, 11.97, 3.03], [5.93, 12.13, 6.9], [2.95, 9.49, 12.98], [3.06, 9.72, 5.97], [7.4, 12.88, 13.85], [2.16, 2.76, 0.28], [6.33, 2.09, 0.78], [13.63, 7.56, 2.89], [9.96, 1.67, 0.61], [1.66, 1.48, 5.6], [7.68, 5.6, 0.92], [0.38, 6.02, 6.5], [1.66, 12.16, 3.65], [8.97, 11.95, 2.82], [7.47, 2.24, 7.79], [6.22, 3.45, 4.5], [0.18, 11.61, 10.54], [13.35, 5.75, 9.47], [7.87, 9.44, 7.6], [3.66, 10.66, 9.56], [0.44, 5.17, 12.64], [8.39, 13.9, 3.22], [4.99, 0.03, 9.74], [9.82, 5.4, 10.07], [7.3, 11.54, 10.26], [8.13, 3.38, 3.59], [6.71, 7.39, 12.41], [1.86, 2.75, 10.31], [12.55, 3.33, 5.01], [0.06, 1.01, 2.45], [1.73, 4.57, 7.12], [9.07, 9.85, 12.48], [8.36, 8.33, 11.36], [13.14, 1.7, 12.76], [10.29, 13.35, 11.93], [5.45, 1.56, 4.4], [5.79, 3.03, 8.73], [8.08, 2.42, 11.46], [12.78, 13.73, 5.72], [3.45, 7.72, 5.9], [4.0, 1.52, 2.94], [9.32, 5.39, 13.61], [3.35, 4.06, 10.85], [3.98, 5.94, 13.9], [9.63, 8.96, 8.56], [4.12, 12.93, 6.35], [11.98, 7.46, 12.65], [6.51, 5.74, 11.25], [1.68, 13.74, 8.62], [5.22, 8.9, 2.28], [10.15, 3.87, 8.75], [11.34, 13.19, 10.27], [4.21, 2.66, 7.5], [12.53, 10.63, 13.67]]}}, "density": {"method": "The volume that VASP's r²SCAN+rVV10 gave after the learned potential's quench.", "known_error": "It was about 4% under the measured density in 32 chalcogenide glasses and films.", "g_per_cm3": 2.37}, "thermal_conductivity": {"method": "Calculated by the harmonic theory of Allen and Feldman, in r²SCAN+rVV10 without spin, by our plane-wave PAW DFT code. That relaxed the cell's atoms again at its volume, to 0.003 eV/Å, and found its force constants by perturbation theory, at 300 eV and Γ. They were interpolated to 4×4×4 wavevectors, with the long-ranged forces of the Born charges. A mode's diffusivity sums its couplings to the others by the heat flux, and we gave that sum's delta function a Gaussian's standard deviation of 0.65 meV, which is four spacings of the lower half of the modes. The modes have Bose–Einstein statistics, and the structure is frozen at every temperature. Anharmonicity, the long free paths of sound waves, any electrons' heat and a film's interfaces are left out.", "known_error": "It usually reads low, and it failed its check on changes. For about 35 chalcogenide glasses and films at room temperature, it gave a median of about 0.75 of the measured value, and 0.6 to 1.15 for eight in ten. Most bulk selenides read about 0.7, as did Ge₂Sb₂Te₅, the best-measured film, while one laboratory's films and two Te-rich glasses mostly read high. It followed the changes among bulk Ge–Ga–Se glasses, but among like tellurides it did worse than assuming none. Other temperatures are unchecked, and many such glasses soften or crystallise below 600 K.", "at_300_k_w_per_m_k": 0.154, "along_x_y_and_z_at_300_k_w_per_m_k": [0.152, 0.143, 0.168], "by_temperature_w_per_m_k": {"100 K": 0.131, "150 K": 0.143, "200 K": 0.149, "250 K": 0.152, "300 K": 0.154, "400 K": 0.156, "500 K": 0.158, "600 K": 0.158}}, "dielectric_response": {"method": "Perturbation theory in r²SCAN+rVV10 by our DFT code, on one shifted k-point, with the ions' part from the harmonic modes at Γ. One soft mode can dominate that part in a cell.", "known_error": "These weren't checked against measurements, and defect levels in a quenched cell's gap can inflate them. In 99 chalcogenide cells the electronic constant was a median 6% above that of a method in VASP, and the static one 9%.", "electronic_dielectric_constant": 4.56, "static_dielectric_constant": 5.42, "mean_born_charges_e": {"Ge": 2.35, "S": -0.48}}, "run_times": ["r²SCAN+rVV10 relaxation, perturbation theory with a field and Allen–Feldman sums in our DFT code (100 atoms): 547 s on 16 vCPUs (AMD EPYC)."]}